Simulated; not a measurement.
{"formula": "YNiRu2C", "space_group": "P4/mmm", "property": "magnetic ground state among collinear orders", "method": {"name": "r²SCAN", "program": "dft", "known_error": "On metals of V to Ni other than oxides and halides in our tests, it told rightly whether a magnet has a net moment or is an antiferromagnet in 82 of 96, made strong magnets' net moments 14% too large on average, and gave moments to 13 of 22 that have no magnetic order. Its competing phases and elements may have used any of our builds. Put on one zero, their energies agreed within 0.13 meV per atom in nine of ten, but about one magnetic run in fifty ended in another state."}, "notes": ["The moments are spins alone, and a site's is that within a sphere whose radius is about 0.4 of its atom's shortest bond.", "Moments that are too large can reverse the polarisation's sign, as they do in iron.", "In our tests r²SCAN made most magnetic metals' net moments too large, a few by over half. A weak moment can be several times too large, and even a large one may not be real."], "caution": "Some of these results are doubtful; see the notes after them.", "values": {"magnetic_order": "ferromagnetic", "kind_of_order_is_decided_in_this_method": true, "net_moment_μB_per_formula_unit": 1.02, "magnetisation_T": 0.18, "site_moments_μB": {"Y": -0.05, "Ni": 0.43, "Ru": 0.31}, "spin_polarisation_at_fermi_level_percent": -56, "list_of_orders": [{"order": "parallel spins", "energy_meV_per_magnetic_atom": 0}, {"order": "spins opposed in all of the Ni–Ni pairs at 3.93 Å and all at 4.15 Å (no moment on Ru)", "energy_meV_per_magnetic_atom": 17.3}, {"order": "spins opposed in none of the Ni–Ru pairs at 2.86 Å, none of the Ni–Ni pairs at 3.93 Å and half at 4.15 Å (0.2 μB on Ni and 0.3 μB on only half of the Ru)", "energy_meV_per_magnetic_atom": 19.7}]}, "structure": {"cell": {"a": 4.153, "c": 3.929}, "sites": [["Y", "1a", 0, 0, 0], ["Ni", "1c", 0.5, 0.5, 0], ["Ru", "2e", 0, 0.5, 0.5], ["C", "1d", 0.5, 0.5, 0.5]], "relaxed_in": "r²SCAN", "starting_structure": "a calculated one from the Alexandria database"}, "ground_state": {"method": "r²SCAN", "program": "dft", "energy_above_hull_meV_per_atom": 72}, "notes_on_the_results": {"notes": ["By their coarse meshes of k-points, the list's energies can be several meV off.", "The polarisation is averaged over about 0.1 eV, and is negative since it favours the minority spin.", "This is the lowest state found from 11 collinear starts. The list's distances and energies, per Ni or Ru atom, are from rougher runs with fewer k-points, on the structure relaxed from parallel spins. With the two compared states relaxed and with the full k-points, the best other state lies 17.4 meV per Ni or Ru atom higher. The list leaves out further states, from +25 up."]}}